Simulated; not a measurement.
{"formula": "MoMn4Ga", "space_group": "F-43m", "property": "a calculation that gave no result", "of": {"calculation": "magnetocrystalline anisotropy", "settings": {"functional": "r2SCAN", "self-consistent": false}}, "method": {"name": "magnetocrystalline anisotropy, for the crystal as relaxed in r²SCAN", "program": "dft"}, "notes": ["The remaining notes are on the crystal's structure and ground state.", "r²SCAN can give a metal moments that are too large, or that the real one lacks, and can choose the wrong order."], "caution": "The crystal's structure or ground state is in some doubt; see the notes after the results.", "structure": {"cell": {"a": 6.763}, "sites": [["Mo", "4a", 0, 0, 0], ["Mn", "16e", 0.6239, 0.6239, 0.6239], ["Ga", "4c", 0.25, 0.25, 0.25]], "relaxed_in": "r²SCAN", "starting_structure": "a calculated one from the Alexandria database"}, "ground_state": {"method": "r²SCAN", "program": "dft", "energy_above_hull_meV_per_atom": 254, "magnetic_order": "antiferromagnetic"}, "notes_on_the_results": {"notes": ["The anisotropy is not settled, since the spins' response to spin–orbit coupling comes out unstable. An unstable response may be the method's fault, or the calculated collinear order may be no minimum.", "The remaining notes are on the crystal's structure and ground state.", "In its magnetic order, a distortion strains the crystal by up to 0.7% and shifts atoms by up to 0.04 Å, which is averaged out in the structure that is given."]}, "run_times": {"this_calculation": ["r²SCAN single point with force-theorem magnetic anisotropy, stopped by an error, 3 runs (12 atoms, 256 k-points, spin-polarised): 34 to 87 s each on 16 vCPUs, summing to 2.7 min."]}}